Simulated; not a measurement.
{"what": "The least recoil energy that knocks HfF off a surface, as in sputtering and in the ion step of plasma atomic layer etching", "surface": "amorphous HfO₂ with 6.7 OH per nm², then modified (added HF: 8 in the cell, or 6.7 per nm²)", "kick": "It's given to the group HfF, led by its Hf, along the outward normal. All its atoms get the same velocity, whereas a real collision usually hits one. Of a recoil of the Hf alone, only 90% would be the motion of the group as a whole, so its threshold could be quite different.", "series": "Other records change the material, its ending, the modifier, its coverage, the kicked atoms or the angle.", "method": "Born–Oppenheimer molecular dynamics in plane-wave PAW DFT, with r²SCAN in VASP, a cutoff of 400 eV and no dipole correction. It has Γ alone, Gaussian smearing of 0.08 eV, whose free energy it follows, and the PAW files F, H, Hf_pv and O.", "search": "The kicked atoms are given one common velocity, and the rest start still, at 0 K. Velocity Verlet moves them on VASP's forces, with no thermostat and a time step that keeps each move under about 0.1 Å. As bonds stretch, the electrons are solved again from spin-polarised starts, and a lower state is taken. A trial near the threshold then goes back to about where that state became the lower. The energy that it still gains is added to the outward motion of the kicked atoms and their ligands. A trial ends once the leading atom has turned back, or has come clear, with whatever it carries, by 2.5 Å more than the covalent radii's sum and at least 4 Å, or by 0.8 Å less once it's over the whole slab and pulled by under 0.2 eV/Å. One that does neither in 1.6 ps or 700 steps, or that nears the slab's next image, counts as not leaving. One that is clear counts as leaving if it has energy to spare. That is its kinetic energy along the normal, less the binding that remains and the numerical drift of the total energy, of which a hot molecule, or one with atoms that weren't kicked, is charged only its rise's share. The binding comes from the slab and the fragment calculated apart, each neutral and as it stands. Kicks are tried until one that takes it off and one that doesn't lie within 6%. That assumes that a stronger kick never does less, which can fail where the atom runs into others or can take them with it. Where that seemed likely, a weaker kick was tried too.", "limits": "This is one site and one direction, and counts only the first flight. What leaves is taken to be neutral, and the electrons stay in their lowest state that was found. Their total spin is free to change, which a real flight may be too quick for, and would then cost more. There are no vibrations, which would spread the threshold, and no spin–orbit coupling, which would lower it for a heavy open-shell atom. It isn't the ion energy at which sputtering begins, since an ion passes on only part of its energy, and that has to be turned outwards.", "check_against_measurements": "Three thresholds in r²SCAN were checked against electron-beam damage. A threshold's largest part is the energy to free an atom, which was checked by 24 elements' cohesive energies, without zero-point or spin–orbit terms. In r²SCAN those are a mean of 0.36 eV (6%) off, and the differences between elements 0.51 eV (25%), of which 94% have the right sign. The three thresholds meet the marks that were set beforehand, and those differences miss theirs, of 20%. Neither check has a surface of this sort, so it's unchecked.", "slab": "Hf₂₈F₈H₂₂O₆₃, over 119 Å². The slab was cut from a glass that the learned potential PET-MAD-S 1.6 quenched from the melt, and that r²SCAN+rVV10 relaxed to zero stress. Its lower part is held, and carries three split water molecules. That potential placed the water, and annealed the slab, and r²SCAN+rVV10 then chose among several forms. Of the surface before its modification: This is one patch of 1.2 nm² of one glass, whose sites differ from each other and from other patches'. The modified layer is the lowest, in r²SCAN+rVV10 in our DFT code, of those that learned potentials proposed after 10,767 trial structures. A plasma leaves a layer that is less ordered, and often thicker. Its lattice is r²SCAN+rVV10's, from our DFT code. Its free atoms were relaxed in r²SCAN in VASP, to a largest force of 0.04 eV/Å.", "threshold_in_r²SCAN": {"eV": 21.5, "between_eV": [20.96, 22.12], "found": "as the middle of those two kicks, to within 2.7%", "the_Hf_leaves_just_above_it_as": "HfF₃O"}, "the_kicked_atoms": {"about": "In r²SCAN, before the kick. Bonds are judged by distance, up to 1.25 times the covalent radii's sum, but none is counted between a compound's cations, and only one for an H on a non-metal. Bader's charges scatter by about 0.1 e between like atoms.", "kicked_mass_Da": 197.5, "depth_of_the_Hf_under_the_highest_atom_Å": 4.16, "bonds_to_the_rest_Å": {"Hf–O": [2.02, 2.06, 2.2, 2.21], "Hf–F": [2.13, 2.14]}, "bonds_within_the_group_Å": {"Hf–F": [2.0]}, "in_the_way": "Going straight, a kicked Hf would pass 1.71 Å from F 118. They're 2.14 Å apart at rest, and their covalent radii sum to 2.32. That atom is carried off too.", "Bader_charges_e": {"the_kicked_Hf": 2.7, "the_whole_group": 1.95, "mean_of_the_atoms_that_hold_it": {"F": -0.74, "O": -1.29}}, "the_slab's_gap_on_these_k_points_eV": 4.48}, "frozen_removal_energy": {"about": "The energy to take the kicked atoms far away with every atom frozen, theirs and the slab's, as single points on the r²SCAN structure. The slab and the free atoms are each neutral, and each the lowest that a few starting spins led to. The other methods start from r²SCAN's electronic states, and only rVV10 has long-range dispersion. Nothing relaxes, so it's more than a desorption energy.", "eV": {"r²SCAN": 20.89, "r²SCAN+rVV10": 21.3, "PBEsol": 20.48, "RPBE": 18.13, "HSE06": 20.91}, "the_methods": "agree that it costs energy", "spread_eV": 3.17, "spread_%_of_r²SCAN's": 15.2, "moments_in_r²SCAN_μB": {"free HfF": 1, "the slab that is left": 3.0}}, "trials_in_r²SCAN": [{"kick_eV": 17.82, "outcome": "HfF₂(OH)₂ hadn't come clear when the time ran out, though any bonds to the slab were stretched far or broken", "after_fs": 669, "steps_calculated": 701, "highest_rise_of_the_group's_centre_Å": 7.16, "drift_of_the_total_energy_%_of_the_kick": 15.4}, {"kick_eV": 19.87, "outcome": "HfF₃O comes clear, but would fall back", "after_fs": 528, "steps_calculated": 476, "highest_rise_of_the_group's_centre_Å": 9.36, "binding_that_remains_eV": 2.92, "spare_eV": -1.46, "gained_by_changes_of_spin_state_eV": 0.03, "drift_of_the_total_energy_%_of_the_kick": 10.5}, {"kick_eV": 20.96, "outcome": "HfF₃O and a separate H₂O come clear, but would fall back, counted as one", "after_fs": 462, "steps_calculated": 434, "highest_rise_of_the_group's_centre_Å": 9.47, "binding_that_remains_eV": 2.79, "spare_eV": -0.13, "gained_by_changes_of_spin_state_eV": 0.02, "drift_of_the_total_energy_%_of_the_kick": 8.8}, {"kick_eV": 22.12, "outcome": "HfF₃O leaves", "after_fs": 394, "steps_calculated": 353, "highest_rise_of_the_group's_centre_Å": 9.07, "binding_that_remains_eV": 2.32, "spare_eV": 1.06, "gained_by_changes_of_spin_state_eV": 0.02, "drift_of_the_total_energy_%_of_the_kick": 8.2}, {"kick_eV": 23.34, "outcome": "HfF₃O leaves", "after_fs": 370, "steps_calculated": 334, "highest_rise_of_the_group's_centre_Å": 9.1, "binding_that_remains_eV": 3.01, "spare_eV": 0.63, "drift_of_the_total_energy_%_of_the_kick": 7.4}, {"kick_eV": 24.62, "outcome": "HfF₃O leaves", "after_fs": 385, "steps_calculated": 345, "highest_rise_of_the_group's_centre_Å": 9.92, "binding_that_remains_eV": 2.62, "spare_eV": 1.74, "gained_by_changes_of_spin_state_eV": 0.01, "drift_of_the_total_energy_%_of_the_kick": 6.7}, {"kick_eV": 29.55, "outcome": "HfF₃O leaves", "after_fs": 306, "steps_calculated": 320, "highest_rise_of_the_group's_centre_Å": 9.85, "kinetic_energy_along_the_normal_eV": 9.79, "binding_that_remains_eV": 1.84, "spare_eV": 7.45, "gained_by_changes_of_spin_state_eV": 0.01, "drift_of_the_total_energy_%_of_the_kick": 5.0}], "the_slowest_flight_that_left": {"about": "In r²SCAN, after the kick of 22.12 eV. The rise, the kinetic energy and the pull are along the normal, for the centre of mass of the kicked atoms with any ligands that hung on them, less any that have broken away. Their moment is that within the PAW spheres, which hold only part of it.", "columns": ["fs", "rise_Å", "kinetic_energy_eV", "the_cell's_potential_energy_eV", "pull_back_eV_per_Å", "moment_μB"], "rows": [[11.8, 0.54, 19.93, 2.04, 6.58, 0.0], [23.8, 1.04, 16.41, 4.3, 6.79, 0.0], [35.8, 1.5, 13.47, 5.65, 6.07, 0.0], [51.09, 2.02, 10.73, 7.09, 4.14, 0.0], [66.53, 2.5, 9.21, 9.04, 2.95, 0.0], [84.46, 3.01, 6.83, 9.87, 6.35, 0.0], [107.11, 3.52, 4.35, 11.01, 0.74, 0.0], [131.03, 4.01, 4.09, 11.15, 1.22, 0.0], [156.27, 4.51, 4.35, 11.57, -4.09, 0.0], [179.52, 5.01, 4.6, 12.01, 1.15, 0.0], [202.81, 5.52, 5.47, 11.64, -0.49, 0.0], [225.99, 6.01, 3.72, 12.39, 3.75, 0.0], [252.27, 6.51, 3.54, 12.77, 3.66, 0.0], [281.38, 7.01, 3.36, 13.21, -5.52, 0.0], [307.52, 7.5, 3.25, 13.52, 2.8, 0.0], [335.8, 8.01, 3.81, 14.22, -0.34, 0.0], [361.98, 8.51, 3.6, 14.02, -0.19, 0.0], [390.01, 9.01, 2.79, 14.39, 1.52, 0.01]], "hardest_pull_eV_per_Å": 7.11, "at_a_rise_of_Å": 0.86, "as_HfF₃O_comes_clear": {"angle_from_the_normal_deg": 25, "kinetic_energy_of_its_sideways_motion_eV": 0.84, "kinetic_energy_of_its_rotation_and_vibration_eV": 0.79, "kinetic_energy_of_the_slab_eV": 4.01, "largest_move_of_an_atom_of_the_slab_Å": 5.21}}, "tests_of_the_method": {"The frozen removal energy in r²SCAN on a shifted 2×2 mesh": {"eV": 20.9, "difference_eV": 0.01, "difference_%": 0.0}, "The frozen removal energy in r²SCAN with harder or semicore PAW files at 600 eV": {"eV": 20.75, "difference_eV": -0.14, "difference_%": -0.7}}, "structure": {"about": "In Å, with atoms counted from 0.", "cell": [[11.045, 0.0, 0.0], [-0.301, 10.819, 0.0], [0.0, 0.0, 27.5]], "symbols": ["O", "O", "O", "Hf", "Hf", "O", "O", "O", "Hf", "O", "Hf", "Hf", "O", "O", "O", "O", "O", "Hf", "O", "Hf", "Hf", "O", "O", "O", "O", "O", "O", "Hf", "O", "O", "Hf", "O", "Hf", "Hf", "O", "Hf", "O", "O", "O", "Hf", "O", "H", "H", "O", "H", "H", "O", "H", "H", "O", "Hf", "O", "O", "O", "O", "O", "Hf", "Hf", "O", "O", "Hf", "O", "O", "Hf", "O", "O", "O", "O", "Hf", "O", "Hf", "O", "Hf", "O", "O", "O", "O", "Hf", "O", "Hf", "O", "Hf", "Hf", "O", "O", "O", "O", "Hf", "O", "O", "O", "O", "Hf", "O", "O", "O", "O", "H", "H", "H", "H", "H", "H", "F", "H", "F", "H", "H", "F", "F", "H", "H", "H", "H", "F", "H", "F", "H", "F", "F", "H"], "positions": [[4.261, 1.958, 4.916], [9.528, 8.735, 4.066], [10.165, 4.413, 4.75], [1.026, 4.792, 4.981], [-0.088, 9.996, 4.558], [4.146, 7.474, 2.655], [6.901, 8.256, 4.61], [1.971, 3.436, 3.627], [3.057, 7.979, 4.209], [5.046, 4.194, 6.951], [2.333, 1.742, 4.914], [5.618, 2.347, 6.356], [9.872, 0.572, 5.287], [7.57, 2.533, 5.751], [1.544, 9.102, 3.87], [0.983, 5.385, 6.872], [2.018, 6.307, 4.3], [8.725, 8.243, 5.782], [9.403, 6.454, 6.39], [8.717, 4.309, 6.109], [5.617, 9.168, 6.042], [10.53, 9.066, 6.431], [4.279, 2.08, 8.061], [5.564, 0.263, 6.567], [1.72, 0.124, 5.932], [3.958, 7.954, 6.117], [6.887, 7.56, 6.973], [8.797, 1.012, 6.78], [7.66, 9.826, 6.836], [9.74, 2.813, 7.216], [-0.152, 6.857, 7.828], [7.726, 4.499, 7.956], [0.732, 10.249, 7.7], [0.517, 3.438, 7.92], [1.548, 3.061, 6.13], [6.206, 5.764, 7.69], [1.466, 8.172, 7.661], [6.846, 1.814, 8.203], [5.192, 9.052, 8.168], [3.387, 7.977, 8.179], [6.962, 5.309, 5.578], [6.879, 6.044, 4.958], [6.892, 8.544, 3.691], [1.034, 0.885, 3.479], [0.503, 1.544, 3.021], [2.618, 3.776, 3.006], [4.565, 9.685, 4.312], [4.377, 10.627, 4.22], [3.936, 6.808, 2.0], [4.195, 6.094, 8.356], [4.011, 3.99, 8.715], [9.392, 8.094, 8.788], [9.997, 0.183, 8.197], [10.376, 5.037, 8.663], [5.553, 4.097, 9.985], [2.822, 10.113, 8.506], [5.275, 0.329, 8.661], [7.382, 8.673, 8.774], [1.037, 1.459, 8.383], [3.724, 2.733, 11.713], [7.376, 3.065, 9.682], [0.016, 3.091, 10.217], [0.399, 6.927, 9.983], [4.915, 4.409, 12.058], [6.762, 6.83, 9.421], [0.451, 9.87, 9.706], [4.292, 0.393, 10.432], [6.724, 10.446, 9.525], [10.73, 1.047, 9.92], [8.182, 4.705, 10.597], [10.164, 5.043, 10.671], [8.831, 1.764, 10.164], [2.342, 10.007, 10.537], [2.128, 3.828, 9.161], [6.465, 1.757, 11.055], [7.899, 8.691, 10.845], [3.013, 8.07, 10.209], [10.06, 8.549, 10.817], [4.048, 5.039, 13.868], [7.385, 6.602, 11.367], [5.624, 2.834, 13.285], [7.917, 0.199, 11.258], [4.863, 1.088, 12.279], [1.529, 1.07, 11.216], [9.609, 10.534, 11.236], [6.079, 10.454, 12.591], [0.827, 5.09, 11.783], [1.838, 3.395, 11.254], [9.399, 6.723, 11.52], [3.204, 5.093, 11.11], [-1.461, 10.999, 14.652], [0.998, 8.658, 11.86], [1.971, 6.726, 11.364], [1.044, 10.767, 13.668], [-1.308, 3.856, 12.612], [9.668, 8.664, 13.135], [2.967, 3.21, 15.174], [2.162, 3.102, 14.629], [6.0, 9.552, 12.937], [-2.034, 11.559, 14.065], [1.013, 9.018, 12.771], [1.043, 11.653, 12.171], [-0.476, 3.59, 13.05], [8.475, 1.406, 12.897], [3.487, 2.406, 14.95], [3.941, 0.999, 14.076], [1.903, 11.024, 14.054], [6.563, 2.888, 13.507], [2.497, 6.986, 13.238], [5.277, 6.443, 11.614], [3.638, 4.305, 14.499], [3.474, 5.84, 13.848], [-1.383, 9.499, 13.652], [-1.874, 10.97, 15.522], [3.567, -0.732, 12.387], [-1.892, 3.07, 12.63], [1.199, 2.905, 13.117], [0.31, 11.035, 14.254], [6.818, 4.984, 12.654], [7.22, 7.568, 13.113], [8.831, 8.192, 13.339]], "held_atoms": [0, 1, 2, 3, 4, 5, 6, 7, 8, 9, 10, 11, 12, 13, 14, 15, 16, 17, 18, 19, 20, 21, 22, 23, 24, 25, 26, 27, 28, 29, 30, 31, 32, 33, 34, 35, 36, 37, 38, 39, 40, 41, 42, 43, 44, 45, 46, 47, 48], "kicked_atoms": [79, 119], "direction_of_the_kick": [0, 0, 1], "moves_of_over_0.2_Å_by_the_end_of_the_trial_at_22.12_eV": {"O 54": [0.14, 0.24, -0.3], "Hf 57": [-0.15, -0.18, 0.17], "O 59": [0.22, 0.36, -0.69], "O 62": [-0.66, -0.04, 0.93], "Hf 63": [0.32, 0.35, -0.5], "Hf 68": [0.19, 0.14, 0.06], "O 69": [0.01, -0.16, 0.16], "O 71": [0.13, -0.01, -0.16], "O 74": [0.0, 0.08, -0.22], "O 75": [0.19, 0.25, 0.16], "O 76": [-0.25, -0.07, 0.0], "Hf 77": [-0.01, 0.25, -0.11], "O 78": [1.52, 1.11, -0.65], "Hf 79": [2.54, 0.11, 9.29], "O 80": [0.12, 0.54, -0.38], "Hf 82": [0.13, 0.31, -0.2], "O 83": [0.14, 0.21, 0.08], "O 84": [0.16, 0.18, 0.09], "O 85": [-0.09, 0.2, -0.17], "Hf 87": [0.18, 0.13, 0.12], "O 88": [-0.81, 0.46, 7.9], "O 89": [0.25, 0.41, 0.26], "O 90": [1.39, 3.97, 0.56], "O 91": [0.03, 0.24, 0.21], "Hf 92": [-0.16, 0.09, 0.28], "O 93": [-0.26, 0.12, 0.04], "O 94": [-0.09, -0.16, 0.21], "O 95": [-0.69, -3.28, 1.95], "O 96": [1.23, 1.9, -0.12], "H 97": [1.25, 1.56, 0.04], "H 98": [0.15, 0.89, 0.42], "H 99": [1.38, 3.98, 1.67], "H 100": [0.03, 0.15, 0.22], "H 101": [0.17, 0.14, 0.07], "H 102": [-0.52, 0.2, 0.67], "F 103": [-0.14, 0.09, -0.18], "H 104": [0.41, 3.13, 0.92], "F 105": [0.69, 0.48, -0.08], "H 106": [-0.67, 0.17, 0.46], "H 107": [-1.22, 0.36, 0.28], "F 108": [-0.31, 0.02, 0.25], "F 109": [4.41, 1.62, 10.54], "H 110": [1.37, 1.58, -0.44], "H 111": [2.79, 0.94, -0.42], "H 112": [-1.4, -3.72, 1.99], "H 113": [2.51, 4.51, -0.71], "F 114": [-0.02, 0.28, 0.08], "H 115": [-0.05, -0.22, 0.14], "F 116": [1.24, 0.53, 0.26], "H 117": [-0.42, 0.24, -0.52], "F 118": [2.69, -0.22, 7.96], "F 119": [4.35, -0.06, 6.99], "H 120": [-0.28, -3.69, 1.18]}}, "run_times": ["r²SCAN relaxation in VASP (121 atoms): 866 s on 32 vCPUs (AMD EPYC).", "single point in VASP (r²SCAN), 12 runs (113 to 121 atoms): 73 to 1,548 s each on 32 vCPUs (AMD EPYC, Intel Xeon).", "single points of a free atom or molecule in VASP, in several spin states (r²SCAN), 8 runs (2 to 8 atoms): 148 to 1,386 s each on 16 vCPUs (AMD EPYC, Intel Xeon).", "a leg of a r²SCAN trajectory in VASP, 43 runs (121 atoms): 2,026 to 4,899 s each on 32 vCPUs (AMD EPYC, Intel Xeon).", "single points in VASP (r²SCAN, r²SCAN+rVV10, PBEsol, RPBE), 2 runs (119 to 121 atoms): 216 to 525 s each on 32 vCPUs (AMD EPYC).", "single points of a free atom or molecule in VASP, in several spin states (r²SCAN, r²SCAN+rVV10, PBEsol, RPBE) (2 atoms): 234 s on 16 vCPUs (Intel Xeon).", "r²SCAN single point in VASP, with Bader's charges by critic2 (121 atoms): 170 s on 32 vCPUs (AMD EPYC).", "single points in VASP (r²SCAN, HSE06), 2 runs (119 to 121 atoms): 817 to 4,862 s each on 32 vCPUs (Intel Xeon).", "single points of a free atom or molecule in VASP, in several spin states (r²SCAN, HSE06) (2 atoms): 165 s on 16 vCPUs (Intel Xeon)."]}